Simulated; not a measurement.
{"formula": "MgIn2SnBr6", "space_group": "R3", "property": "relaxed structure and formation energy", "method": {"name": "r²SCAN+rVV10", "program": "dft"}, "notes": ["A learned potential took the relaxation's first steps, and DFT finished it. No distortion of lower symmetry was looked for, except any that an order of spins or orbitals brings, so the crystal may be unstable against one.", "The values with spin–orbit coupling rest on a further run, with no atom moved. All the others leave it out.", "The hull is built from a list of measured and predicted phases of these elements, in the same method. Most of those were relaxed by a learned potential and then loosely by DFT, which in a few left the potential's cell as it was.", "A label such as In1 counts that element's sites, in the structure's order.", "The formation energy is relative to hcp Mg, fcc In, grey Sn and solid Br₂.", "Our list of phases has no other structure of this formula, so none was compared.", "The gap of a halide in r²SCAN+rVV10 is typically 25 to 35% too narrow, by our tests."], "values": {"formation_energy_eV_per_atom": -0.995, "energy_above_hull_meV_per_atom": 70, "cohesive_energy_eV_per_atom": 2.94, "band_gap_eV": 2.98, "gap_is_direct": false, "least_direct_gap_eV": 3.02, "density_g_per_cm3": 4.39, "volume_Å3_per_atom": 32.2, "magnetic_order": "none", "formation_energy_with_spin_orbit_eV_per_atom": -0.986, "band_gap_with_spin_orbit_eV": 2.91, "least_direct_gap_with_spin_orbit_eV": 2.98, "dimensions_of_bonding": 3, "is_polar": true, "nearest_neighbours_Å": {"Mg–Br": 2.65, "Sn–Br": 2.93, "In–Br": 3.27}, "neighbours": {"Mg": "6 Br (3 at 2.65 and 3 at 2.68 Å) [MgBr₆ octahedron, angles 88 to 94°]", "In1": "6 Br (3 at 3.31 and 3 at 3.36 Å)", "In2": "6 Br (3 at 3.27 and 3 at 3.52 Å)", "Sn": "6 Br (3 at 2.93 and 3 at 2.95 Å) [SnBr₆ octahedron, angles 85 to 98°]", "Br1": "1 Mg at 2.68 Å, 1 Sn at 2.93 Å and 2 In at 3.27 and 3.36 Å", "Br2": "1 Mg at 2.65 Å, 1 Sn at 2.95 Å and 2 In at 3.31 and 3.52 Å"}, "lowest_mixture_of_other_formulas": [{"formula": "InBr3", "space_group": "C2/m", "share_of_atoms": 0.333, "formation_energy_eV_per_atom": -1.007, "structure_is_from": "the Materials Project"}, {"formula": "MgBr2", "space_group": "P-3m1", "share_of_atoms": 0.3, "formation_energy_eV_per_atom": -1.71, "structure_is_from": "the Materials Project"}, {"formula": "In7Br9", "space_group": "Pa-3", "share_of_atoms": 0.267, "formation_energy_eV_per_atom": -0.812, "structure_is_from": "the Materials Project"}, {"formula": "Sn", "share_of_atoms": 0.1}], "energy_above_that_mixture_meV_per_atom": 70}, "structure": {"cell": {"a": 7.79, "c": 18.38}, "sites": [["Mg", "3a", 0, 0, 0], ["In", "3a", 0, 0, 0.228], ["In", "3a", 0, 0, 0.7288], ["Sn", "3a", 0, 0, 0.4993], ["Br", "9b", 0.0311, 0.6014, 0.7543], ["Br", "9b", 0.0929, 0.3474, 0.5903]], "relaxed_in": "r²SCAN+rVV10", "before_relaxation": {"source": "a calculated one from the Alexandria database", "space_group": "R3", "cell": {"a": 7.819, "c": 19.488}, "sites": [["Mg", "3a", 0, 0, 0], ["In", "3a", 0, 0, 0.2172], ["In", "3a", 0, 0, 0.7129], ["Sn", "3a", 0, 0, 0.4982], ["Br", "9b", 0.0261, 0.5956, 0.7528], ["Br", "9b", 0.0935, 0.3435, 0.5933]]}}, "notes_on_the_results": {"notes": ["Through its 6 Br, Mg shares a face with 1 In, edges with 3 In, and corners with 3 In and 6 Sn. Through its 6 Br, In1 shares a face with 1 Mg, edges with 3 Sn, and corners with 3 Mg and 6 In (In–Br–In 106 to 110°). Through its 6 Br, In2 shares a face with 1 Sn, edges with 3 Mg, and corners with 6 In (In–Br–In 106 to 110°) and 3 Sn. Through its 6 Br, Sn shares a face with 1 In, edges with 3 In, and corners with 6 Mg and 3 In.", "No moments survive from a start with parallel spins.", "The band gap is indirect, from a point near k = (0.07, 0.54, 0.18) to the zone-boundary point k = (0.5, 0, 0.5). At their nearest, the two edges' k-points lie 0.25 Å⁻¹ apart. The least direct gap lies at the zone-boundary point k = (0, 0, 1.5). Here k is in the reciprocal axes of the conventional cell."], "on_the_method": {"known_error": "On compounds with a large volume per atom in our tests, it missed measured formation enthalpies by 0.06 eV per atom and volumes by 1.7% on average. Its competing phases and elements may have used any of our builds. Put on one zero, their energies agreed within 0.13 meV per atom in nine of ten, but about one magnetic run in fifty ended in another state."}}, "run_times": {"relaxation_and_ground_state": ["The learned potential PET-MAD, first guess at the structure, which DFT may not use (10 atoms): 9 s on 4 vCPUs (AMD EPYC).", "r²SCAN+rVV10 single point, 2 runs (10 atoms, 3×3×3 k-mesh): 10 s and 16 s (spin-polarised) on 4 vCPUs (Intel Xeon).", "r²SCAN+rVV10 relaxation (10 atoms, 3×3×3 k-mesh, 8 steps): 36 s on 4 vCPUs (Intel Xeon).", "r²SCAN+rVV10 relaxation (10 atoms, 5×5×5 k-mesh, 2 steps): 6 s on 16 vCPUs (Intel Xeon).", "r²SCAN+rVV10 single point with band energies (10 atoms, 3×3×3 k-mesh, bands at 48 k-points): 12 s on 16 vCPUs (Intel Xeon).", "r²SCAN+rVV10 single point with band energies, 2 runs (10 atoms, 3×3×3 k-mesh): 16 s (bands at 15 k-points) and 23 s (bands at 41 k-points) on 4 vCPUs (Intel Xeon).", "r²SCAN+rVV10+SOC single point with band energies (10 atoms, 3×3×3 k-mesh, bands at 9 k-points): 7 s on 16 vCPUs (Intel Xeon).", "Together these used 14 vCPU-minutes."]}}